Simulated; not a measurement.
{"formula": "Ba2CuAgAu6", "space_group": "C2/m", "property": "electric field gradients and quadrupole couplings", "method": {"name": "r²SCAN", "program": "dft", "known_error": "These runs use's own PAW data, which differ from the ground state's."}, "notes": ["The gradients are for atoms at rest. Vzz is the tensor's principal value of largest size. A coupling is the size of eQVzz/h, for the isotope's tabulated quadrupole moment Q (Stone, IAEA, INDC(NDS)-0833, 2021). A site's number counts its element's sites in the structure's order.", "Spin–orbit coupling is left out, which can move the gradients at and beside Au. In our tests it moved some heavy elements' by next to nothing, and Bi's in Bi₂Se₃ by over half."], "caution": "Some of these results are doubtful; see the notes after them.", "structure": {"cell": {"a": 12.82, "b": 5.603, "c": 9.073, "beta": 131.24}, "sites": [["Ba", "4i", 0.2429, 0, 0.6961], ["Cu", "2a", 0, 0, 0], ["Ag", "2d", 0, 0.5, 0.5], ["Au", "4i", 0.2474, 0, 0.1082], ["Au", "8j", 0.0142, 0.2492, 0.7751]], "relaxed_in": "r²SCAN", "starting_structure": "a calculated one from the Alexandria database"}, "values": {"sites": {"Ba": {"Vzz_1e21_V_per_m2": 2.23, "asymmetry": 0.14, "isotope": "137Ba", "quadrupole_coupling_size_MHz": 12.7, "highest_NQR_line_MHz": 6.39}, "Cu": {"Vzz_1e21_V_per_m2": -4.15, "asymmetry": 0.73, "isotope": "63Cu", "quadrupole_coupling_size_MHz": 22.1, "highest_NQR_line_MHz": 12.0}, "Ag": {"Vzz_1e21_V_per_m2": -13.2, "asymmetry": 0.38}, "Au1": {"Vzz_1e21_V_per_m2": -28.5, "asymmetry": 0.12, "Vzz_axis": "at 27° to its shortest bond (to Cu)", "isotope": "197Au", "quadrupole_coupling_size_MHz": 377, "highest_NQR_line_MHz": 189}, "Au2": {"Vzz_1e21_V_per_m2": -29.9, "asymmetry": 0.32, "Vzz_axis": "at 33° to its shortest bond (to Cu)", "isotope": "197Au", "quadrupole_coupling_size_MHz": 395, "highest_NQR_line_MHz": 201}}}, "ground_state": {"method": "r²SCAN", "program": "dft", "energy_above_hull_meV_per_atom": 73, "magnetic_order": "none"}, "notes_on_the_results": {"notes": ["By Löwdin's projections in the DFT code, Au1's d orbitals hold 9.75 electrons, and dxy + dx²−y² − (dxz + dyz)/2 − dz² is +0.03, with z along the axis of Vzz; Au2's d orbitals hold 9.73 electrons, and dxy + dx²−y² − (dxz + dyz)/2 − dz² is +0.04, with z along the axis of Vzz. These counts move charge from anions to cations, so they compare only between sites with like neighbours, and to about 0.03 electron. A positive imbalance makes Vzz more positive, but uneven p orbitals, which aren't counted, often outweigh it.", "The gradient at Au1 and Au2 is less sure than the known error says. Those of linear gold(I) were 11 to 38% too small, and those of square-planar gold(III) up to 1.9 mm/s off, most of all where the measured one is near zero.", "At Ba, Cu and Ag, a coarser mesh of k-points may change the gradient by up to a quarter, or by 0.04 × 10²¹ V/m² where it is small."]}, "run_times": {"this_property": ["r²SCAN single point with electric field gradients (10 atoms, 1,620 k-points): 81 s on 16 vCPUs (Intel Xeon).", "r²SCAN single point with electric field gradients on a coarser k-mesh as a check (10 atoms, 864 k-points): 2.0 min on 16 vCPUs (Intel Xeon).", "r²SCAN single point (10 atoms, 384 k-points): 20 s on 16 vCPUs (AMD EPYC).", "Together these used 58 vCPU-minutes."]}}